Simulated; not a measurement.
{"material": "amorphous Ge₂₄Se₅₆S₂₀", "family": "selector and phase-change alloys", "design": {"base": "Se", "second": "Ge", "second_percent": 24, "third": "S", "third_percent": 20, "fourth": null, "fourth_percent": 0}, "nominal_atomic_percent": {"Ge": 24.0, "S": 20.0, "Se": 56.0}, "method": "One cell of this glass, which learned potentials quenched from the melt and DFT then relaxed. One cell's values scatter about the glass's. The melts were cooled under a load, which was chosen to bring six trial glasses near their measured densities. So fast a quench leaves more disorder than a real glass has, and the composition may really crystallise or unmix. VASP then calculated the cells in r²SCAN+rVV10 at one k-point, without spin. A cell counts as relaxed if no force is over 0.15 eV/Å. A learned potential proposes how the ions follow a strain or a field, and directions in which it slides are pinned. That can leave one cell's modulus a fifth too high. The moduli are Voigt's averages, an upper bound. Neighbours are counted within 0.4 Å of the sum of their covalent radii but not across four-membered rings, and their means are over the atoms. The mean bond length averages each kind of bond's median. The formation energy is from the elements' crystals and molecules, whose runs had their own cutoff and k-meshes, with no correction. The electrons' responses are plain r²SCAN's. The spectrum is of independent electrons on a finer mesh, with the empty bands raised by HSE06's shift. Tauc's line is fitted where α is 100,000 to 400,000 per cm. The index is at 1550 nm, from that spectrum alone. The index leaves out the defects' absorption, below the Tauc gap or under 0.25 eV in r²SCAN. A nearly gapless cell's index can be a fifth from the others'.", "check_against_measurements": {"summary": "Against measurements on chalcogenide films and glasses, this method's mean error, and its root-mean-square error in a change, were: density 3% low and 4% (32 cases, and 1 with no value); Young's modulus 14% low and 20% (32 cases); index 7% high and 11% (18 cases); dielectric constant κ 4% high and 24% (8 cases, and 2 with no value); Tauc gap 22% low and 29% (27 cases). Over amorphous materials of all sorts, they were 1% high and 2% for 50 bond lengths, and 1% high and 13% for 53 coordination numbers. Between like materials the Tauc gap did no better than predicting no change. There were too few cases to judge dielectric constant κ. No formation energy or thermal conductivity was compared.", "properties": {"density": {"bar": "met", "least_change_taken_as_resolved": "10%"}, "Young's modulus": {"bar": "missed, with an error in a change of 20%, against a bar of 13% and 44% for predicting no change", "least_change_taken_as_resolved": "22%"}, "refractive index": {"bar": "missed, with an error in a change of 11%, against a bar of 3.5% and 22% for predicting no change", "least_change_taken_as_resolved": "13%"}, "mean bond length": {"bar": "missed, with an error in a change of 2.7% among films, against a bar of 2% and 22% for predicting no change", "least_change_taken_as_resolved": "4%"}, "mean coordination number": {"bar": "missed, with an error in a change of 13% (15% among films), against a bar of 10% and 69% for predicting no change", "least_change_taken_as_resolved": "17%"}}, "failed": {"Tauc gap, between like materials": "an error in a change of 29%, against a bar of 9% and 24% for predicting no change"}}, "atoms_in_the_cell": {"Ge": 24, "S": 20, "Se": 56}, "density_g_per_cm3": 3.891, "youngs_modulus_gpa": 13.64, "mean_coordination": 2.48, "mean_bond_length_angstrom": 2.332, "formation_energy_ev_per_atom": -0.147, "bulk_modulus_gpa": 11.431, "shear_modulus_gpa": 5.242, "failures": [], "structure_from_the_learned_potential": {"cubic_cell_side_angstrom": 14.398, "positions_angstrom": {"Ge": [[6.237, 0.961, 2.585], [13.925, 12.537, 1.786], [1.598, 10.314, 1.9], [6.655, 8.39, 9.771], [12.324, 13.387, 9.658], [8.272, 7.359, 6.496], [8.141, 7.663, 0.514], [3.904, 11.407, 4.31], [4.964, 7.873, 5.218], [9.672, 1.676, 3.266], [11.797, 6.295, 6.716], [9.718, 3.352, 11.637], [8.073, 5.913, 11.587], [10.978, 11.536, 12.264], [9.209, 3.734, 6.063], [2.876, 1.758, 11.617], [5.024, 1.72, 14.306], [13.617, 5.513, 0.51], [12.13, 0.466, 2.297], [0.233, 1.76, 8.947], [14.304, 8.051, 8.498], [4.97, 14.147, 5.514], [1.493, 4.707, 8.276], [1.944, 3.488, 0.027]], "S": [[8.836, 3.633, 3.845], [14.324, 0.348, 2.005], [6.179, 11.579, 10.114], [10.789, 1.956, 1.332], [10.311, 7.509, 5.587], [14.011, 8.875, 6.428], [4.12, 3.794, 14.16], [9.048, 10.72, 1.53], [0.101, 3.822, 9.759], [6.911, 2.329, 0.954], [1.785, 6.86, 8.655], [3.728, 10.968, 2.12], [1.434, 1.606, 13.347], [6.096, 6.432, 10.709], [0.904, 5.219, 13.475], [8.043, 4.149, 12.947], [3.86, 9.528, 13.587], [6.957, 10.076, 11.252], [11.388, 4.113, 6.565], [12.213, 8.713, 12.083]], "Se": [[3.628, 3.718, 8.653], [13.756, 6.907, 5.45], [10.844, 11.398, 7.008], [4.84, 9.019, 8.42], [3.612, 3.97, 10.979], [10.129, 12.59, 8.929], [11.582, 12.684, 1.533], [6.105, 12.214, 4.622], [13.982, 12.409, 8.219], [5.661, 14.305, 7.82], [0.49, 9.844, 9.95], [1.62, 3.677, 2.358], [11.515, 0.908, 4.547], [8.932, 1.714, 7.325], [10.058, 9.44, 3.015], [8.781, 12.446, 12.62], [9.116, 1.18, 10.924], [4.362, 0.039, 1.442], [1.51, 7.95, 1.832], [11.152, 9.962, 10.507], [12.694, 13.143, 11.982], [0.681, 11.477, 0.04], [10.172, 7.4, 1.813], [1.852, 0.34, 10.011], [9.54, 5.001, 9.954], [0.207, 11.197, 3.624], [13.68, 3.826, 2.214], [12.327, 1.312, 9.269], [0.676, 4.034, 6.148], [4.968, 0.694, 12.176], [6.652, 1.98, 8.019], [3.997, 11.648, 10.682], [3.191, 8.306, 11.961], [8.714, 8.387, 8.589], [7.115, 9.705, 1.236], [12.315, 6.847, 8.99], [0.81, 8.594, 11.918], [11.858, 3.304, 12.664], [7.438, 5.151, 6.747], [5.422, 1.901, 4.599], [13.578, 7.748, 1.349], [4.076, 11.774, 12.949], [2.754, 13.315, 5.16], [4.751, 7.044, 1.68], [4.866, 6.902, 7.375], [12.562, 12.832, 6.371], [9.207, 0.238, 13.147], [11.556, 5.418, 13.742], [11.51, 9.865, 13.864], [6.596, 5.893, 0.776], [4.379, 6.071, 3.779], [8.942, 7.837, 12.659], [3.178, 9.47, 5.443], [0.935, 1.728, 6.649], [7.152, 8.697, 4.854], [8.22, 14.188, 3.188]]}}, "structure_relaxed_by_dft": {"cubic_cell_side_angstrom": 14.268, "positions_angstrom": {"Ge": [[6.223, 0.975, 2.619], [13.79, 12.374, 1.747], [1.598, 10.14, 1.947], [6.596, 8.347, 9.658], [12.245, 13.256, 9.598], [8.17, 7.335, 6.374], [8.006, 7.601, 0.453], [3.844, 11.359, 4.303], [4.862, 7.819, 5.11], [9.617, 1.76, 3.249], [11.711, 6.266, 6.684], [9.68, 3.293, 11.448], [7.974, 5.819, 11.43], [10.86, 11.433, 12.19], [9.116, 3.758, 6.023], [2.91, 1.675, 11.467], [5.038, 1.673, 14.172], [13.483, 5.466, 0.501], [12.029, 0.498, 2.218], [0.267, 1.737, 8.843], [14.188, 8.048, 8.475], [4.896, 14.096, 5.522], [1.493, 4.696, 8.168], [1.913, 3.384, 14.262]], "S": [[8.765, 3.721, 3.793], [14.214, 0.324, 1.865], [6.068, 11.503, 10.048], [10.657, 1.987, 1.263], [10.227, 7.422, 5.479], [13.879, 8.854, 6.387], [4.087, 3.724, 13.965], [8.915, 10.66, 1.52], [0.153, 3.787, 9.696], [6.887, 2.354, 0.993], [1.806, 6.849, 8.579], [3.726, 10.835, 2.125], [1.411, 1.508, 13.16], [6.003, 6.357, 10.536], [0.897, 5.158, 13.338], [7.99, 4.036, 12.774], [3.876, 9.353, 13.57], [6.899, 10.012, 11.155], [11.287, 4.077, 6.588], [12.122, 8.633, 11.994]], "Se": [[3.619, 3.649, 8.485], [13.665, 6.89, 5.406], [10.763, 11.223, 6.966], [4.786, 9.011, 8.3], [3.672, 3.871, 10.811], [10.049, 12.474, 8.863], [11.435, 12.557, 1.571], [6.046, 12.156, 4.641], [13.906, 12.297, 8.129], [5.595, 14.256, 7.819], [0.498, 9.806, 9.985], [1.627, 3.558, 2.333], [11.512, 1.044, 4.484], [8.846, 1.696, 7.221], [9.906, 9.368, 2.987], [8.675, 12.372, 12.542], [9.123, 1.105, 10.751], [4.393, 14.262, 1.452], [1.389, 7.782, 2.195], [11.017, 9.869, 10.415], [12.605, 13.041, 11.937], [0.606, 11.168, 0.041], [10.004, 7.299, 1.782], [1.887, 0.264, 9.844], [9.464, 4.956, 9.786], [0.241, 11.132, 3.642], [13.558, 3.796, 2.216], [12.233, 1.315, 9.196], [0.637, 4.029, 6.044], [5.003, 0.606, 12.065], [6.613, 2.051, 7.997], [3.886, 11.533, 10.7], [3.274, 8.171, 11.888], [8.64, 8.387, 8.444], [6.981, 9.654, 1.144], [12.204, 6.815, 8.965], [0.902, 8.468, 11.876], [11.807, 3.264, 12.505], [7.317, 5.146, 6.711], [5.359, 1.97, 4.591], [13.428, 7.691, 1.354], [4.076, 11.635, 12.953], [2.676, 13.266, 5.122], [4.539, 6.892, 1.545], [4.813, 6.867, 7.293], [12.459, 12.653, 6.294], [9.246, 0.282, 13.015], [11.372, 5.309, 13.698], [11.24, 9.69, 13.763], [6.46, 5.821, 0.7], [4.202, 6.013, 3.693], [8.856, 7.742, 12.485], [3.082, 9.413, 5.405], [0.966, 1.726, 6.534], [7.057, 8.578, 4.641], [8.206, 14.099, 3.271]]}}, "run_times": ["melt and quench on a learned NEP in LAMMPS, and an anneal on PET-MAD-S 1.6, 6 runs (100 atoms): 735 to 1,158 s each on 4 vCPUs (AMD EPYC, Intel Xeon).", "r²SCAN+rVV10 relaxation in VASP, 6 runs (100 atoms): 412 to 1,445 s each on 16 vCPUs (AMD EPYC).", "r²SCAN response to a field in VASP, 4 runs (100 atoms): 1,156 to 3,395 s each on 16 vCPUs (AMD EPYC, Intel Xeon).", "r²SCAN+rVV10 force constants in VASP, 4 runs (100 atoms): 768 to 1,332 s each on 16 vCPUs (AMD EPYC).", "r²SCAN+rVV10 elastic constants in VASP, 6 runs (100 atoms): 1,032 to 1,467 s each on 16 vCPUs (AMD EPYC, Intel Xeon).", "HSE06 levels in VASP, 4 runs (100 atoms): 201 to 232 s each on 16 vCPUs (AMD EPYC).", "r²SCAN optical spectrum in VASP, 4 runs (100 atoms): 558 to 859 s each on 16 vCPUs (AMD EPYC, Intel Xeon)."]}